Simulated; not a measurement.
{"title": "HF replacing SH on (*Ge)₂(*GeH)Ge(SH), with a second HF as the proton's relay, on Ge(100)-(2×1), with one SH and one H on each dimer, and every SH on the same side of the row, at site 2", "sort": "exchange of an end group", "process": "chemical etching, by neutral molecules or atoms in a vacuum, with no ions, light or solvent", "equation": "(*Ge)₂(*GeH)Ge(SH) + HF(g) + HF(g) → (*Ge)₂(*GeH)GeF + HF(g) + H₂S(g)", "notation": "A star marks an atom that is bound to the rest of the solid, a dot a dangling bond, and (g) one molecule or atom in the gas.", "surface": "Ge(100)-(2×1), with one SH and one H on each dimer, and every SH on the same side of the row.", "molecules": ["HF, hydrogen fluoride"], "series": [{"series": "A molecule breaks one of a surface atom's bonds (the etchant: HF; the surface: Ge(100)-(2×1), with one SH and one H on each dimer, and every SH on the same side of the row; the site: 2; the bond: to SH; the atom's end groups: (SH); the atom's bonds to the solid: 3)", "what_changes": "the proton's relay", "here": "HF"}], "method": {"slab": "The slab was cut from the bulk crystal, with 7 atomic layers and an H-capped back. The lowest 2 layers and their H are held. The best arrangements from annealing with the learned potential PET-MAD-S were at most 0.01 eV lower in DFT. For this record DFT relaxed all but the 32 held atoms of the slab's 84 (Ge₅₆H₂₄S₄), in a periodic cell of 11.31 by 11.31 Å at 90° (1.28 nm²) that is 27.5 Å high.", "dft": "Plane-wave PAW DFT, with a cutoff of 570 eV (around which the plane waves fade out), a 2×2 mesh of k-points shifted from Γ by 0.5 and 0.5 of a step, Gaussian smearing of 0.01 eV and a dipole correction. Each gas is one molecule in a box, at the same cutoff. Structures were converged on r²SCAN+rVV10's own forces, to 0.03 eV/Å unless a doubt says otherwise, by our optimiser, in which a learned potential only chooses the next point. Each energy is then a single point with a search for lower electronic states, magnetic ones included. The values in HSE06-D3(BJ), rev-vdW-DF2, RPBE and ωB97M-V are such single points on r²SCAN+rVV10's structures, and not those methods' own minima or saddles. RPBE has no dispersion term, so can put a state that dispersion binds, as it does a large adsorbed molecule, far too high. The values on a finer k-mesh are single points on the same structures.", "search": "Paths were searched with the potential PET-MAD (PET-MAD-S 1.6, learned from r²SCAN without spin), with D3(BJ) added. From 1 choice of reacting atoms it relaxed 179 poses with the bonds half made, tried to climb from 26 of them to saddles, and drove the bonds from 16 other starts, and found 40 paths, repeats included. 6 of the lowest paths were then tried in DFT. The record gives one that runs downhill from the gas if there is one, and otherwise the lowest, preferring those without side reactions. Each saddle has a negative curvature in DFT, and was followed down on both sides. A lower path, or another reaction altogether, may exist. Any barrier between the gas and the path's start wasn't searched for in DFT. Beside those counts, a second search from 40 new starts, with another learned potential, offered DFT two further paths. The lowest product was also sought by a second search, from new starts. DFT also relaxed an adsorbed form that an earlier search had met on this surface, for this step or another. That gave the adsorbed complex.", "clusters": "A value “on a cluster” is the slab's in ωB97M-V, plus the named method's less ωB97M-V's on H12F2Ge4S, which is cut from each structure around the reacting atoms, with H on its 8 cut bonds. A gas is its own cluster. Those runs are the DFT code's, all-electron and scalar-relativistic, with the functionals in x2c-TZVPPall with added diffuse functions, and with no counterpoise correction. CCSD(T) is on restricted Hartree–Fock orbitals, with a frozen core and frozen natural orbitals, in x2c-TZVPPall, and MP2 adds the step to x2c-QZVPPall with diffuse functions, without extrapolating. Whatever the cluster leaves out, such as most of a molecule's binding by dispersion, stays the hybrid's. As a test of the cut, the change from r²SCAN+rVV10 to ωB97M-V in the barrier differs by 0.06 eV between cluster and slab, or 6% of that value.", "zero_point_terms": "They are harmonic, from the vibrations of 11 atoms at and around the reacting bonds, with all the others held.", "warnings": "The optimiser's points go through the program's interface for dynamics, which can warn of a trajectory's energy whenever the search jumps to an unrelated structure. A real change of electronic state at a given structure shows against its single point, and is then listed as a doubt."}, "known_errors": ["Where 17 saddles from the same search were set against experiments, mostly for small molecules on silicon and metals, r²SCAN+rVV10's energy from the gas was off by 0.38 eV on average (70% of their mean size), and too low in 16. Against seven measured activation energies of eliminations from silanes, halodisilanes and germanes in the gas, r²SCAN+rVV10 with zero-point terms was off by 0.18 eV on average (8%), and missed our mark on the changes between like reactions (0.28 eV off, or about 100% of their mean size). On those molecules ωB97M-V (7%) and CCSD(T) (5%) met our marks. The highest step of one atom's removal didn't predict the measured activation energies of eight whole etches of Si and SiO₂, and missed our mark. Three of those, all by halogens or their atoms, had a stage for which no path to a stable product was found, and the other five were off by 0.8 eV on average (about 80%).", "In a random 44 steps with a whole barrier, a harder search from another seed moved that by a mean 0.04 eV (3%), and lowered no highest saddle by over 0.05 eV, but in two it found only a barrier 0.3 or 0.5 eV (5 or 48%) higher. Of eight with a partial or stray path, it lowered one by 1.05 eV (75% of those barriers' mean). Of 11 with no barrier, it gave a saddle in one. ", "Energies are electronic ones, extrapolated to no smearing, with no zero-point, thermal or entropy terms and no spin–orbit coupling. They hold for this slab and coverage, and the slab's size wasn't varied for this case."], "reacting_bonds": {"mechanism_searched": "The reacting Ge atom gains F, and the S atom from which it parts gains H. The proton goes by way of a second HF, which takes it and gives up one of its own.", "site_and_mechanism": "by a relay", "bonds_to_form": ["Ge49–F85", "F87–H86", "S73–H88"], "bonds_to_break": ["F85–H86", "F87–H88", "Ge49–S73"]}, "outcome": "One saddle was found on the path. The step's largest rise is from the adsorbed complex to the products apart.", "values": [{"quantity": "barrier", "definition": "The energy of the saddle less that of the adsorbed complex. The path itself starts 0.13 eV above the latter, and no barrier between those two was calculated.", "eV": {"r²SCAN+rVV10": 0.92, "CCSD(T) on a cluster": 1.24, "HSE06-D3(BJ)": 1.0, "rev-vdW-DF2": 0.77, "RPBE": 0.74, "ωB97M-V": 1.12, "r²SCAN+rVV10 on a finer k-mesh": 0.92}, "agreement": "The slab's 4 methods with dispersion span 0.35 eV, or 38% of r²SCAN+rVV10's value.", "zero_point_term_to_add_eV": {"r²SCAN+rVV10": -0.03}}, {"quantity": "saddle's energy from the gas", "definition": "The energy of the saddle less that of the reactants apart. It's negative where the saddle lies below the gas's level.", "eV": {"r²SCAN+rVV10": -0.12, "CCSD(T) on a cluster": 0.39, "HSE06-D3(BJ)": 0.14, "rev-vdW-DF2": -0.12, "RPBE": 0.51, "ωB97M-V": 0.18, "r²SCAN+rVV10 on a finer k-mesh": -0.12}, "agreement": "The slab's 4 methods with dispersion disagree on the sign, and span 0.30 eV, or 250% of r²SCAN+rVV10's value. RPBE, without dispersion, has the opposite sign to r²SCAN+rVV10. CCSD(T) on a cluster has the opposite sign to r²SCAN+rVV10.", "zero_point_term_to_add_eV": {"r²SCAN+rVV10": 0.1}}, {"quantity": "reverse barrier", "definition": "The energy of the saddle less that of the path's end.", "eV": {"r²SCAN+rVV10": 0.51, "CCSD(T) on a cluster": 0.83, "HSE06-D3(BJ)": 0.57, "rev-vdW-DF2": 0.4, "RPBE": 0.41, "ωB97M-V": 0.76, "r²SCAN+rVV10 on a finer k-mesh": 0.51}, "agreement": "The slab's 4 methods with dispersion span 0.36 eV, or 71% of r²SCAN+rVV10's value.", "zero_point_term_to_add_eV": {"r²SCAN+rVV10": 0.01}}, {"quantity": "largest rise", "definition": "Each method's own largest rise from one state to a later one, between the reactants and the products, among the states that it calculated. In r²SCAN+rVV10 it's from the adsorbed complex to the products apart.", "eV": {"r²SCAN+rVV10": 1.16, "CCSD(T) on a cluster": 1.24, "HSE06-D3(BJ)": 1.2, "rev-vdW-DF2": 1.05, "RPBE": 0.74, "ωB97M-V": 1.12, "r²SCAN+rVV10 on a finer k-mesh": 1.16}, "agreement": "The slab's 4 methods with dispersion span 0.15 eV, or 13% of r²SCAN+rVV10's value.", "zero_point_term_to_add_eV": {"r²SCAN+rVV10": -0.17}}, {"quantity": "adsorption energy", "definition": "The energy of the adsorbed complex less that of the reactants apart. It's negative where the gas binds, before it reacts. Only places near the reacting sites were searched.", "eV": {"r²SCAN+rVV10": -1.04, "CCSD(T) on a cluster": -0.85, "HSE06-D3(BJ)": -0.86, "rev-vdW-DF2": -0.9, "RPBE": -0.23, "ωB97M-V": -0.93, "r²SCAN+rVV10 on a finer k-mesh": -1.04}, "agreement": "The slab's 4 methods with dispersion agree on the sign, and span 0.18 eV, or 17% of r²SCAN+rVV10's value. RPBE, without dispersion, has the same sign as r²SCAN+rVV10.", "zero_point_term_to_add_eV": {"r²SCAN+rVV10": 0.13}}, {"quantity": "reaction energy", "definition": "The energy of the products apart less that of the reactants apart. It's negative where the step releases energy. The surface after was relaxed from this path's end, and may not be in its lowest form.", "eV": {"r²SCAN+rVV10": 0.12, "CCSD(T) on a cluster": 0.22, "HSE06-D3(BJ)": 0.34, "rev-vdW-DF2": 0.15, "RPBE": -0.04, "ωB97M-V": 0.14, "r²SCAN+rVV10 on a finer k-mesh": 0.12}, "agreement": "The slab's 4 methods with dispersion agree on the sign, and span 0.22 eV, or 183% of r²SCAN+rVV10's value. RPBE, without dispersion, has the opposite sign to r²SCAN+rVV10.", "zero_point_term_to_add_eV": {"r²SCAN+rVV10": -0.05}}, {"quantity": "reaction energy before anything leaves", "definition": "The energy of the path's end less that of the reactants apart.", "eV": {"r²SCAN+rVV10": -0.63, "CCSD(T) on a cluster": -0.45, "HSE06-D3(BJ)": -0.42, "rev-vdW-DF2": -0.53, "RPBE": 0.1, "ωB97M-V": -0.57, "r²SCAN+rVV10 on a finer k-mesh": -0.63}, "agreement": "The slab's 4 methods with dispersion agree on the sign, and span 0.21 eV, or 33% of r²SCAN+rVV10's value. RPBE, without dispersion, has the opposite sign to r²SCAN+rVV10.", "zero_point_term_to_add_eV": {"r²SCAN+rVV10": 0.08}}, {"quantity": "desorption energy of what leaves", "definition": "The energy of the products apart less that of the path's end. It includes the surface's relaxation afterwards, and no barrier to it was searched for.", "eV": {"r²SCAN+rVV10": 0.76, "CCSD(T) on a cluster": 0.67, "HSE06-D3(BJ)": 0.77, "rev-vdW-DF2": 0.68, "RPBE": -0.14, "ωB97M-V": 0.71, "r²SCAN+rVV10 on a finer k-mesh": 0.75}, "agreement": "The slab's 4 methods with dispersion agree on the sign, and span 0.09 eV, or 12% of r²SCAN+rVV10's value. RPBE, without dispersion, has the opposite sign to r²SCAN+rVV10.", "zero_point_term_to_add_eV": {"r²SCAN+rVV10": -0.13}}], "rate_constants": {"about": "log₁₀ of rates in s⁻¹ over one saddle at one site, by harmonic transition-state theory. Each takes its method's energies, and r²SCAN+rVV10's quantum vibrations of the atoms that the zero-point terms cover, with those under 50 cm⁻¹ raised to that. The spread is that of the methods with dispersion. It isn't the whole error, since tunnelling, other paths, anharmonic motion and the other atoms' entropy are left out. None is given where a barrier is too low for the theory, or from a molecule that the method binds by under 3kT. They haven't been checked against measurements, and aren't rates of growth or etching.", "tables": [{"of": "From the adsorbed complex over the saddle. The molecule can desorb instead, so this doesn't rank gases by how readily they react. The products lie above this saddle, so the whole step can be far slower.", "rates": [{"celsius": 25, "log10_per_second": {"r²SCAN+rVV10": -2.9, "CCSD(T) on a cluster": -8.3, "HSE06-D3(BJ)": -4.3, "rev-vdW-DF2": -0.5, "RPBE": 0.2, "ωB97M-V": -6.2}, "spread_in_decades": 7.8}, {"celsius": 250, "log10_per_second": {"r²SCAN+rVV10": 3.5, "CCSD(T) on a cluster": 0.4, "HSE06-D3(BJ)": 2.7, "rev-vdW-DF2": 4.9, "RPBE": null, "ωB97M-V": 1.6}, "spread_in_decades": 4.5}, {"celsius": 600, "log10_per_second": {"r²SCAN+rVV10": 6.9, "CCSD(T) on a cluster": 5.1, "HSE06-D3(BJ)": 6.5, "rev-vdW-DF2": 7.8, "RPBE": null, "ωB97M-V": 5.8}, "spread_in_decades": 2.7}]}, {"of": "Backwards from the path's end over the saddle. The molecule can desorb instead, so this doesn't rank gases by how readily they react.", "rates": [{"celsius": 25, "log10_per_second": {"r²SCAN+rVV10": 2.8, "CCSD(T) on a cluster": -2.7, "HSE06-D3(BJ)": 1.8, "rev-vdW-DF2": 4.6, "RPBE": null, "ωB97M-V": -1.4}, "spread_in_decades": 7.3}, {"celsius": 250, "log10_per_second": {"r²SCAN+rVV10": 6.4, "CCSD(T) on a cluster": 3.3, "HSE06-D3(BJ)": 5.9, "rev-vdW-DF2": 7.4, "RPBE": null, "ωB97M-V": 4.0}, "spread_in_decades": 4.1}, {"celsius": 600, "log10_per_second": {"r²SCAN+rVV10": 8.3, "CCSD(T) on a cluster": 6.4, "HSE06-D3(BJ)": 8.0, "rev-vdW-DF2": 8.9, "RPBE": null, "ωB97M-V": 6.9}, "spread_in_decades": 2.5}]}]}, "notes": ["A separate search over sites and conformers found no product of this equation alone that lies more than 0.05 eV below this path's."], "states": {"about": "All of these are r²SCAN+rVV10's, unless a key names another method. An atom's number is its place in the cell, and a bonded neighbour is any atom within about 1.3 times the sum of the covalent radii, which at a saddle can be a mere contact. Energies count from the surface before the step, with any arriving gas far away. An imaginary wavenumber is from DFT's curvature along a direction that the optimiser's model gave, so its size is a lower limit. Stiff vibrations are the harmonic ones above 1300 cm⁻¹, of the atoms around the reacting bonds alone. Bader's charges are left out where their basins were doubtful, and on a slab with covalent bonds between like atoms, where their signs can mislead. Löwdin's are on another scale, and are too positive by the electrons that their orbitals miss, as their mean shows. A slab's gap and edges are those of the whole thin slab at its k-points, surface states and underside included, so they aren't the material's own. Those points omit Γ, so they can overstate even the slab's gap, and serve only to compare states. Where a molecule has no bound empty level, its LUMO is a state of its box. The dipole is the whole cell's, and is positive where its positive end is on top.", "in_order": [{"state": "the surface before the step", "is": "a minimum", "lengths_Å": {"Ge49–S73": 2.26}, "stiff_vibrations_per_cm": [2068, 2658], "bonded_neighbours_Å": {"Ge49": "S73 2.26, Ge42 2.45, Ge41 2.46, Ge52 2.50", "S73": "H74 1.35, Ge49 2.26"}, "loewdin_charges_e": {"Ge49": 0.19, "S73": -0.21, "mean of all atoms": 0.03}, "gap_eV": {"r²SCAN+rVV10": 1.38, "HSE06-D3(BJ)": 1.78}, "band_edges_from_the_vacuum_eV": {"r²SCAN+rVV10": {"highest_filled": -5.39, "lowest_empty": -4.02}, "HSE06-D3(BJ)": {"highest_filled": -5.61, "lowest_empty": -3.83}}, "dipole_e_Å": -0.36}, {"state": "the first arriving gas", "is": "a molecule of HF", "lengths_Å": {"F85–H86": 0.92}, "stiff_vibrations_per_cm": [4095], "bonded_neighbours_Å": {"F85": "H86 0.92", "H86": "F85 0.92"}, "loewdin_charges_e": {"F85": -0.46, "H86": 0.53, "mean of all atoms": 0.04}, "homo_lumo_gap_eV": {"r²SCAN+rVV10": 9.73, "HSE06-D3(BJ)": 10.74}}, {"state": "the second arriving gas", "is": "a molecule of HF", "lengths_Å": {"F87–H88": 0.92}, "stiff_vibrations_per_cm": [4095], "bonded_neighbours_Å": {"F87": "H88 0.92", "H88": "F87 0.92"}, "loewdin_charges_e": {"F87": -0.46, "H88": 0.53, "mean of all atoms": 0.04}, "homo_lumo_gap_eV": {"r²SCAN+rVV10": 9.73, "HSE06-D3(BJ)": 10.74}}, {"state": "the adsorbed complex", "is": "a minimum off the path, the lowest that was found with the gas whole, which may lie at another site", "energy_eV": -1.04, "lengths_Å": {"F87–H86": 3.29, "F85–H86": 0.96, "F87–H88": 0.96, "H86–S73": 2.04, "H88–S75": 2.06}, "stiff_vibrations_per_cm": [2065, 2617, 3179, 3275], "bonded_neighbours_Å": {"S73": "H74 1.35, Ge49 2.28", "S75": "H76 1.35, Ge50 2.29", "F85": "H86 0.96", "H86": "F85 0.96", "F87": "H88 0.96", "H88": "F87 0.96"}, "loewdin_charges_e": {"S73": -0.18, "S75": -0.19, "F85": -0.47, "H86": 0.43, "F87": -0.47, "H88": 0.43, "mean of all atoms": 0.03}, "gap_eV": {"r²SCAN+rVV10": 1.38, "HSE06-D3(BJ)": 1.78}, "dipole_e_Å": -0.24}, {"state": "the path's start", "is": "a minimum", "energy_eV": -0.91, "lengths_Å": {"Ge49–F85": 3.86, "F87–H86": 1.55, "S73–H88": 1.97, "F85–H86": 0.95, "F87–H88": 0.98, "Ge49–S73": 2.29}}, {"state": "the saddle", "is": "a saddle", "energy_eV": -0.12, "lengths_Å": {"Ge49–F85": 2.0, "F87–H86": 0.96, "S73–H88": 1.36, "F85–H86": 1.5, "F87–H88": 1.96, "Ge49–S73": 2.59}, "angles_deg": {"H86–F85–Ge49": 116, "S73–Ge49–F85": 76, "F85–H86–F87": 165, "H88–F87–H86": 79, "F87–H88–S73": 147, "Ge49–S73–H88": 98}, "imaginary_wavenumber_per_cm": 29, "stiff_vibrations_per_cm": [2080, 2208, 2531, 3240], "bonded_neighbours_Å": {"Ge49": "F85 2.00, Ge42 2.46, Ge52 2.52, Ge41 2.54, S73 2.59", "S73": "H88 1.36, H74 1.38, Ge49 2.59", "F85": "Ge49 2.00", "H86": "F87 0.96", "F87": "H86 0.96", "H88": "S73 1.36"}, "loewdin_charges_e": {"Ge49": 0.42, "S73": 0.04, "F85": -0.53, "H86": 0.47, "F87": -0.49, "H88": 0.2, "mean of all atoms": 0.03}, "gap_eV": {"r²SCAN+rVV10": 1.29, "HSE06-D3(BJ)": 1.7}, "dipole_e_Å": -0.42}, {"state": "the path's end", "is": "a minimum", "energy_eV": -0.63, "lengths_Å": {"Ge49–F85": 1.83, "F87–H86": 0.95, "S73–H88": 1.34, "F85–H86": 1.59, "F87–H88": 3.43, "Ge49–S73": 4.25}, "stiff_vibrations_per_cm": [2093, 2471, 2682, 3510], "bonded_neighbours_Å": {"Ge49": "F85 1.83, Ge42 2.44, Ge41 2.45, Ge52 2.50", "S73": "H88 1.34, H74 1.36", "F85": "Ge49 1.83", "H86": "F87 0.95", "F87": "H86 0.95", "H88": "S73 1.34"}, "loewdin_charges_e": {"Ge49": 0.5, "S73": -0.19, "F85": -0.48, "H86": 0.48, "F87": -0.47, "H88": 0.16, "mean of all atoms": 0.03}, "gap_eV": {"r²SCAN+rVV10": 1.41, "HSE06-D3(BJ)": 1.81}, "dipole_e_Å": -0.49}, {"state": "the surface after the step", "is": "a minimum", "lengths_Å": {"Ge49–F85": 1.77}, "stiff_vibrations_per_cm": [2079], "bonded_neighbours_Å": {"Ge49": "F85 1.77, Ge41 2.45, Ge42 2.45, Ge52 2.50", "F85": "Ge49 1.77"}, "loewdin_charges_e": {"Ge49": 0.57, "F85": -0.49, "mean of all atoms": 0.03}, "gap_eV": {"r²SCAN+rVV10": 1.4, "HSE06-D3(BJ)": 1.8}, "band_edges_from_the_vacuum_eV": {"r²SCAN+rVV10": {"highest_filled": -5.49, "lowest_empty": -4.09}, "HSE06-D3(BJ)": {"highest_filled": -5.71, "lowest_empty": -3.91}}, "dipole_e_Å": -0.41}, {"state": "the first leaving gas", "is": "a molecule of HF", "lengths_Å": {"F87–H86": 0.92}, "stiff_vibrations_per_cm": [4094], "bonded_neighbours_Å": {"H86": "F87 0.92", "F87": "H86 0.92"}, "loewdin_charges_e": {"H86": 0.53, "F87": -0.46, "mean of all atoms": 0.04}, "homo_lumo_gap_eV": {"r²SCAN+rVV10": 9.73, "HSE06-D3(BJ)": 10.74}}, {"state": "the second leaving gas", "is": "a molecule of H₂S", "lengths_Å": {"S73–H88": 1.34}, "stiff_vibrations_per_cm": [2703, 2718], "bonded_neighbours_Å": {"S73": "H88 1.34, H74 1.34", "H88": "S73 1.34"}, "loewdin_charges_e": {"S73": -0.18, "H88": 0.17, "mean of all atoms": 0.05}, "homo_lumo_gap_eV": {"r²SCAN+rVV10": 6.18, "HSE06-D3(BJ)": 6.45}}]}, "structures": {"about": "Positions in Å of the reacting groups and the atoms that hold them, with the vacuum along +z. The minima and saddles are r²SCAN+rVV10's. The slab is periodic in its plane, so two bonded atoms may be printed a cell apart.", "the path's start": "Ge41 4.31 4.16 13.96; Ge42 7.16 7.00 14.02; Ge49 6.18 5.11 15.23; Ge52 7.96 3.34 15.31; S73 5.38 5.83 17.25; H74 4.47 4.83 17.37; F85 9.04 5.39 17.81; H86 8.41 4.93 18.36; F87 7.16 4.37 19.08; H88 6.51 4.83 18.52", "the saddle": "Ge41 4.37 4.20 14.02; Ge42 7.15 7.02 13.99; Ge49 6.32 5.15 15.34; Ge52 7.99 3.26 15.29; S73 4.60 5.94 17.10; H74 3.79 4.82 17.12; F85 7.44 5.72 16.88; H86 7.21 5.00 18.17; F87 6.83 4.61 18.96; H88 5.27 5.53 18.21", "the path's end": "Ge41 4.28 4.16 14.10; Ge42 7.16 7.02 13.95; Ge49 6.29 5.08 15.15; Ge52 8.04 3.30 15.25; S73 2.71 6.04 17.22; H74 2.68 4.70 17.40; F85 6.07 5.51 16.91; H86 5.91 4.13 17.69; F87 5.81 3.23 17.95; H88 4.04 6.11 17.43"}, "run_times": ["search for the step's paths with the learned potential PET-MAD and D3(BJ) (88 atoms): 2,543 s on 16 vCPUs (AMD EPYC).", "starts for a second search with the learned potential PET-MAD and D3(BJ) (88 atoms): 226 s on 8 vCPUs (Intel Xeon).", "searches for saddles and their ends with a learned potential, and not DFT (88 atoms): 16 s on one shared H100.", "single points on a second search's paths with the learned potential PET-MAD and D3(BJ) (88 atoms): 106 s on 4 vCPUs (AMD EPYC).", "r²SCAN+rVV10 relaxation, with the learned potential PET-MAD choosing the steps, 14 runs (83 to 88 atoms): 77 to 473 s each on 16 vCPUs (AMD EPYC, Intel Xeon).", "r²SCAN+rVV10 single point, with a search for lower electronic states, 17 runs (83 to 88 atoms): 139 to 615 s each on 16 vCPUs (AMD EPYC, Intel Xeon).", "r²SCAN+rVV10 relaxation of a molecule in the DFT code, with the learned potential PET-MAD choosing the steps, 3 runs (2 to 3 atoms): 11 to 28 s each on 8 vCPUs (AMD EPYC, AMD EPYC 9755).", "r²SCAN+rVV10 single point of a molecule in the DFT code, with a search for lower electronic states, 6 runs (2 to 3 atoms): 13 to 57 s each on 8 vCPUs (AMD EPYC, AMD EPYC 9755, Intel Xeon).", "r²SCAN+rVV10 search for saddles and their ends in the DFT code, with the learned potential PET-MAD choosing the steps (88 atoms): 1,772 s on 16 vCPUs (AMD EPYC).", "search for the lowest product with the learned potential PET-MAD and D3(BJ), 2 runs (86 to 88 atoms): 193 to 215 s each on 16 vCPUs (AMD EPYC).", "first guesses at the step's saddles with the learned potential PET-MAD and D3(BJ) (86 atoms): 343 s on 16 vCPUs (AMD EPYC).", "relaxations with a learned potential, and not DFT (83 atoms): 19 s on one shared H100.", "checks of the proposed structures with the learned potential PET-MAD and D3(BJ) (86 atoms): 19 s on 8 vCPUs (AMD EPYC).", "rev-vdW-DF2 single point of a molecule in the DFT code, with a search for lower electronic states, 3 runs (2 to 3 atoms): 9 to 41 s each on 8 vCPUs (AMD EPYC, AMD EPYC 9755, Intel Xeon).", "RPBE single point of a molecule in the DFT code, with a search for lower electronic states, 3 runs (2 to 3 atoms): 6 to 21 s each on 8 vCPUs (AMD EPYC, AMD EPYC 9755, Intel Xeon).", "HSE06-D3(BJ) single point of a molecule in the DFT code, with a search for lower electronic states, 3 runs (2 to 3 atoms): 12 to 42 s each on 8 vCPUs (AMD EPYC, AMD EPYC 9755, Intel Xeon).", "ωB97M-V single point of a molecule in the DFT code, with a search for lower electronic states, 3 runs (2 to 3 atoms): 30 to 102 s each on 8 vCPUs (AMD EPYC, AMD EPYC 9755, Intel Xeon).", "rev-vdW-DF2 single point, with a search for lower electronic states (84 atoms): 185 s on 16 vCPUs (Intel Xeon).", "RPBE single point, with a search for lower electronic states (84 atoms): 129 s on 16 vCPUs (AMD EPYC).", "HSE06-D3(BJ) single point, with a search for lower electronic states (84 atoms): 885 s on 16 vCPUs (AMD EPYC).", "ωB97M-V single point, with a search for lower electronic states (84 atoms): 6,682 s on 16 vCPUs (AMD EPYC 9755).", "r²SCAN+rVV10 single point, with a search for lower electronic states (84 atoms): 253 s on 32 vCPUs (Intel Xeon).", "rev-vdW-DF2 single points on 4 structures in the DFT code, with a search for lower electronic states (88 atoms): 406 s on 16 vCPUs (AMD EPYC).", "RPBE single points on 4 structures in the DFT code, with a search for lower electronic states (88 atoms): 1,078 s on 16 vCPUs (Intel Xeon).", "HSE06-D3(BJ) single points on 4 structures in the DFT code, with a search for lower electronic states (88 atoms): 121 s on one H100.", "ωB97M-V single points on 4 structures in the DFT code, with a search for lower electronic states (88 atoms): 294 s on one H100.", "r²SCAN+rVV10 single points on 4 structures in the DFT code, with a search for lower electronic states (88 atoms): 801 s on 32 vCPUs (AMD EPYC).", "r²SCAN+rVV10 force constants by finite differences in the DFT code, 5 runs (83 to 88 atoms): 1,020 to 3,381 s each on 16 vCPUs (AMD EPYC, AMD EPYC 9755, Intel Xeon, Intel Xeon 6975P-C).", "r²SCAN+rVV10 force constants by finite differences in the DFT code, 3 runs (2 to 3 atoms): 25 to 130 s each on 8 vCPUs (AMD EPYC, Intel Xeon).", "single points of a molecule or a capped cluster in HSE06-D3(BJ), ωB97M-V, r²SCAN+rVV10, in a triple-zeta basis, in the DFT code, 8 runs (2 to 19 atoms): 3 to 27 s each on 8 vCPUs (AMD EPYC, Intel Xeon).", "CCSD(T) of a molecule or a capped cluster in a triple-zeta basis, with MP2 in a quadruple-zeta one, in the DFT code, 2 runs (14 to 15 atoms): 54 to 169 s each on 16 vCPUs (Intel Xeon).", "CCSD(T) of a molecule or a capped cluster in a triple-zeta basis, with MP2 in a quadruple-zeta one, in the DFT code, 3 runs (2 to 3 atoms): 4 to 5 s each on 8 vCPUs (AMD EPYC, Intel Xeon).", "CCSD(T) of a molecule or a capped cluster in a triple-zeta basis, with MP2 in a quadruple-zeta one, in the DFT code, 3 runs (19 atoms): 61 to 77 s each on 32 vCPUs (AMD EPYC, Intel Xeon)."]}